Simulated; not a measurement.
{"formula": "BaCu5Au7", "space_group": "Imm2", "property": "electric field gradients and quadrupole couplings", "method": {"name": "r²SCAN", "program": "dft", "known_error": "These runs use's own PAW data, which differ from the ground state's."}, "notes": ["The gradients are for atoms at rest. Vzz is the tensor's principal value of largest size. A coupling is the size of eQVzz/h, for the isotope's tabulated quadrupole moment Q (Stone, IAEA, INDC(NDS)-0833, 2021). A site's number counts its element's sites in the structure's order.", "Spin–orbit coupling is left out, which can move the gradients at and beside Au. In our tests it moved some heavy elements' by next to nothing, and Bi's in Bi₂Se₃ by over half.", "At Ba, Cu1 and Cu2, a coarser mesh of k-points may change the gradient by up to a quarter, or by 0.04 × 10²¹ V/m² where it is small."], "caution": "Some of these results are doubtful; see the notes after them.", "structure": {"cell": {"a": 5.287, "b": 9.133, "c": 9.15}, "sites": [["Ba", "2a", 0, 0, 0], ["Cu", "2b", 0, 0.5, 0.259], ["Cu", "8e", 0.248, 0.255, 0.2481], ["Au", "2a", 0, 0, 0.3462], ["Au", "2a", 0, 0, 0.6596], ["Au", "2b", 0, 0.5, 0.7266], ["Au", "4d", 0, 0.2813, 0.4947], ["Au", "4d", 0, 0.3468, 0.0038]], "relaxed_in": "r²SCAN", "starting_structure": "a calculated one from the Alexandria database"}, "values": {"sites": {"Ba": {"Vzz_1e21_V_per_m2": -1.37, "asymmetry": 1.0, "isotope": "137Ba", "quadrupole_coupling_size_MHz": 7.81, "highest_NQR_line_MHz": 4.51}, "Cu1": {"Vzz_1e21_V_per_m2": -2.27, "asymmetry": 0.09, "isotope": "63Cu", "quadrupole_coupling_size_MHz": 12.1, "highest_NQR_line_MHz": 6.04}, "Cu2": {"Vzz_1e21_V_per_m2": 3.39, "asymmetry": 0.52, "isotope": "63Cu", "quadrupole_coupling_size_MHz": 18.0, "highest_NQR_line_MHz": 9.41}, "Au1": {"Vzz_1e21_V_per_m2": 14.9, "asymmetry": 0.3, "Vzz_axis": "along c (towards a neighbouring Au)", "isotope": "197Au", "quadrupole_coupling_size_MHz": 197, "highest_NQR_line_MHz": 100}, "Au2": {"Vzz_1e21_V_per_m2": 15.7, "asymmetry": 0.41, "Vzz_axis": "along c (towards a neighbouring Au)", "isotope": "197Au", "quadrupole_coupling_size_MHz": 207, "highest_NQR_line_MHz": 107}, "Au3": {"Vzz_1e21_V_per_m2": -14.7, "asymmetry": 0.05, "Vzz_axis": "along b", "isotope": "197Au", "quadrupole_coupling_size_MHz": 194, "highest_NQR_line_MHz": 97.1}, "Au4": {"Vzz_1e21_V_per_m2": -18.1, "asymmetry": 0.24, "Vzz_axis": "along c", "isotope": "197Au", "quadrupole_coupling_size_MHz": 239, "highest_NQR_line_MHz": 121}, "Au5": {"Vzz_1e21_V_per_m2": 13.2, "asymmetry": 0.56, "Vzz_axis": "along b (towards a neighbouring Au)", "isotope": "197Au", "quadrupole_coupling_size_MHz": 174, "highest_NQR_line_MHz": 91.6}}}, "ground_state": {"method": "r²SCAN", "program": "dft", "energy_above_hull_meV_per_atom": 65, "magnetic_order": "none"}, "notes_on_the_results": {"notes": ["By Löwdin's projections in the DFT code, Au1's d orbitals hold 9.78 electrons, and dxy + dx²−y² − (dxz + dyz)/2 − dz² is +0.01, with z along the axis of Vzz; Au2's d orbitals hold 9.76 electrons, and dxy + dx²−y² − (dxz + dyz)/2 − dz² is +0.01, with z along the axis of Vzz; Au4's d orbitals hold 9.73 electrons, and dxy + dx²−y² − (dxz + dyz)/2 − dz² is +0.02, with z along the axis of Vzz. These counts move charge from anions to cations, so they compare only between sites with like neighbours, and to about 0.03 electron. A positive imbalance makes Vzz more positive, but uneven p orbitals, which aren't counted, often outweigh it.", "The gradient at Au1, Au2, Au3, Au4 and Au5 is less sure than the known error says. Those of linear gold(I) were 11 to 38% too small, and those of square-planar gold(III) up to 1.9 mm/s off, most of all where the measured one is near zero.", "Where the asymmetry is near 1, Vzz's sign and axis say little."]}, "run_times": {"this_property": ["r²SCAN single point with electric field gradients (13 atoms, 864 k-points): 96 s on 4 vCPUs (Intel Xeon).", "r²SCAN single point with electric field gradients on a coarser k-mesh as a check (13 atoms, 384 k-points): 92 s on 4 vCPUs (Intel Xeon).", "r²SCAN single point (13 atoms, 384 k-points): 53 s on 16 vCPUs (Intel Xeon).", "Together these used 27 vCPU-minutes."]}}